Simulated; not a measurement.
{"series": "Ions by the loss of X from CHX3, in the gas", "what_changes": "the ligand X", "about": "These values are gathered from the members' own records, and the series may have further members that aren't given here. A pair of members is compared in the methods that have both. The methods disagree on it if two put it in opposite orders, each by more than any stated margin, and it's otherwise too close to tell if one is within that margin. Signs are counted likewise. A percentage is null where the mean size is within the margin. Agreement between methods doesn't show that they're right.", "quantities": [{"quantity": "the threshold at 0 K of dissociative attachment, with the electron on what is lost, in eV", "methods_and_checks": ["A threshold is the least energy that an electron has to bring for the parts at rest, with no barrier or resonance calculated, and a negative one means that the step gives out energy. Single points in PySCF, in a triple-zeta basis with diffuse functions (quadruple zeta for CCSD(T)), on ωB97X-D3(BJ) structures, with a shared spin–orbit shift and, unless the value is vertical, zero-point energy. A member may never have been made. Each ion has the lowest form that any start reached. Other isomers weren't searched for, and may lie lower. Thresholds of attachment aren't checked against measurements."], "members": [{"member": "e⁻ + CHF3 → CHF2 + F⁻ (X = F)", "ωB97M-V": 2.11, "PBE0-D3(BJ)": 2.06, "r²SCAN-D4": 1.99, "B2GP-PLYP-D3(BJ)": 1.96, "CCSD(T)": 2.08}, {"member": "e⁻ + CHCl3 → CHCl2 + Cl⁻ (X = Cl)", "ωB97M-V": -0.42, "PBE0-D3(BJ)": -0.46, "r²SCAN-D4": -0.6, "B2GP-PLYP-D3(BJ)": -0.46, "CCSD(T)": -0.39}, {"member": "e⁻ + CHBr3 → CHBr2 + Br⁻ (X = Br)", "ωB97M-V": -0.74, "PBE0-D3(BJ)": -0.78, "r²SCAN-D4": -0.92, "B2GP-PLYP-D3(BJ)": -0.73, "CCSD(T)": -0.74}, {"member": "e⁻ + CHI3 → CHI2 + I⁻ (X = I)", "ωB97M-V": -1.08, "PBE0-D3(BJ)": -1.12, "r²SCAN-D4": -1.31, "B2GP-PLYP-D3(BJ)": -0.98, "CCSD(T)": -1.08}], "agreement": {"margin": 0.05, "all methods": {"on_each_member's_sign": {"agree": 4, "disagree": 0}, "on_each_pair's_order": {"agree": 6, "disagree": 0}}, "PBE0-D3(BJ) against ωB97M-V": {"on_each_member's_sign": {"agree": 4, "disagree": 0}, "on_each_pair's_order": {"agree": 6, "disagree": 0}, "mean_difference": -0.0425, "mean_absolute_difference_as_percent_of_the_mean_size": 3.9, "mean_absolute_difference_in_changes_between_members_as_percent_of_their_mean_size": 0.3}, "r²SCAN-D4 against ωB97M-V": {"on_each_member's_sign": {"agree": 4, "disagree": 0}, "on_each_pair's_order": {"agree": 6, "disagree": 0}, "mean_difference": -0.177, "mean_absolute_difference_as_percent_of_the_mean_size": 16.3, "mean_absolute_difference_in_changes_between_members_as_percent_of_their_mean_size": 3.3}, "B2GP-PLYP-D3(BJ) against ωB97M-V": {"on_each_member's_sign": {"agree": 4, "disagree": 0}, "on_each_pair's_order": {"agree": 6, "disagree": 0}, "mean_difference": -0.02, "mean_absolute_difference_as_percent_of_the_mean_size": 6.9, "mean_absolute_difference_in_changes_between_members_as_percent_of_their_mean_size": 8.1}, "CCSD(T) against ωB97M-V": {"on_each_member's_sign": {"agree": 4, "disagree": 0}, "on_each_pair's_order": {"agree": 6, "disagree": 0}, "mean_difference": 0.0, "mean_absolute_difference_as_percent_of_the_mean_size": 1.4, "mean_absolute_difference_in_changes_between_members_as_percent_of_their_mean_size": 1.8}}}, {"quantity": "the threshold at 0 K of dissociative ionisation, in eV", "methods_and_checks": ["A threshold is the least energy that an electron has to bring for the parts at rest, with no barrier or resonance calculated, and a negative one means that the step gives out energy. Single points in PySCF, in a triple-zeta basis with diffuse functions (quadruple zeta for CCSD(T)), on ωB97X-D3(BJ) structures, with a shared spin–orbit shift and, unless the value is vertical, zero-point energy. A member may never have been made. Each ion has the lowest form that any start reached. Other isomers weren't searched for, and may lie lower. The check that follows covers only the members that are marked as within it. On 16 measured thresholds of dissociative ionisation (of halomethanes, three hydrides and three carbonyls), ωB97M-V is off by a mean of 0.25 eV (2.1%), which passes the limit of 3% that was set beforehand, as do its trends."], "members": [{"member": "e⁻ + CHF3 → CHF2⁺ + F + 2 e⁻ (X = F)", "note": "It's within the check.", "ωB97M-V": 14.04, "PBE0-D3(BJ)": 14.07, "r²SCAN-D4": 14.1, "B2GP-PLYP-D3(BJ)": 14.02, "CCSD(T)": 14.1}, {"member": "e⁻ + CHBr3 → CHBr2⁺ + Br + 2 e⁻ (X = Br)", "note": "It's within the check.", "ωB97M-V": 10.54, "PBE0-D3(BJ)": 10.6, "r²SCAN-D4": 10.52, "B2GP-PLYP-D3(BJ)": 10.53, "CCSD(T)": 10.6}, {"member": "e⁻ + CHI3 → CHI2⁺ + I + 2 e⁻ (X = I)", "note": "It's within the check.", "ωB97M-V": 9.66, "PBE0-D3(BJ)": 9.66, "r²SCAN-D4": 9.49, "B2GP-PLYP-D3(BJ)": 9.61, "CCSD(T)": 9.6}], "agreement": {"margin": 0.05, "all methods": {"on_each_member's_sign": {"agree": 3, "disagree": 0}, "on_each_pair's_order": {"agree": 3, "disagree": 0}}, "PBE0-D3(BJ) against ωB97M-V": {"on_each_member's_sign": {"agree": 3, "disagree": 0}, "on_each_pair's_order": {"agree": 3, "disagree": 0}, "mean_difference": 0.03, "mean_absolute_difference_as_percent_of_the_mean_size": 0.3, "mean_absolute_difference_in_changes_between_members_as_percent_of_their_mean_size": 1.4}, "r²SCAN-D4 against ωB97M-V": {"on_each_member's_sign": {"agree": 3, "disagree": 0}, "on_each_pair's_order": {"agree": 3, "disagree": 0}, "mean_difference": -0.0433, "mean_absolute_difference_as_percent_of_the_mean_size": 0.7, "mean_absolute_difference_in_changes_between_members_as_percent_of_their_mean_size": 5.3}, "B2GP-PLYP-D3(BJ) against ωB97M-V": {"on_each_member's_sign": {"agree": 3, "disagree": 0}, "on_each_pair's_order": {"agree": 3, "disagree": 0}, "mean_difference": -0.0267, "mean_absolute_difference_as_percent_of_the_mean_size": 0.2, "mean_absolute_difference_in_changes_between_members_as_percent_of_their_mean_size": 0.9}, "CCSD(T) against ωB97M-V": {"on_each_member's_sign": {"agree": 3, "disagree": 0}, "on_each_pair's_order": {"agree": 3, "disagree": 0}, "mean_difference": 0.02, "mean_absolute_difference_as_percent_of_the_mean_size": 0.5, "mean_absolute_difference_in_changes_between_members_as_percent_of_their_mean_size": 2.7}}}, {"quantity": "the threshold at 0 K of dissociative attachment, with the electron on what remains, in eV", "methods_and_checks": ["A threshold is the least energy that an electron has to bring for the parts at rest, with no barrier or resonance calculated, and a negative one means that the step gives out energy. Single points in PySCF, in a triple-zeta basis with diffuse functions (quadruple zeta for CCSD(T)), on ωB97X-D3(BJ) structures, with a shared spin–orbit shift and, unless the value is vertical, zero-point energy. A member may never have been made. Each ion has the lowest form that any start reached. Other isomers weren't searched for, and may lie lower. Thresholds of attachment aren't checked against measurements."], "members": [{"member": "e⁻ + CHF3 → CHF2⁻ + F (X = F)", "ωB97M-V": 4.69, "PBE0-D3(BJ)": 4.81, "r²SCAN-D4": 4.8, "B2GP-PLYP-D3(BJ)": 4.72, "CCSD(T)": 4.72}, {"member": "e⁻ + CHBr3 → CHBr2⁻ + Br (X = Br)", "ωB97M-V": 0.8, "PBE0-D3(BJ)": 0.95, "r²SCAN-D4": 0.85, "B2GP-PLYP-D3(BJ)": 0.89, "CCSD(T)": 0.79}, {"member": "e⁻ + CHI3 → CHI2⁻ + I (X = I)", "ωB97M-V": -0.05, "PBE0-D3(BJ)": 0.07, "r²SCAN-D4": -0.1, "B2GP-PLYP-D3(BJ)": 0.1, "CCSD(T)": -0.07}], "agreement": {"margin": 0.05, "all methods": {"on_each_member's_sign": {"agree": 2, "disagree": 1}, "on_each_pair's_order": {"agree": 3, "disagree": 0}}, "PBE0-D3(BJ) against ωB97M-V": {"on_each_member's_sign": {"agree": 2, "disagree": 0, "too_close_to_tell": 1}, "on_each_pair's_order": {"agree": 3, "disagree": 0}, "mean_difference": 0.13, "mean_absolute_difference_as_percent_of_the_mean_size": 7.0, "mean_absolute_difference_in_changes_between_members_as_percent_of_their_mean_size": 0.6}, "r²SCAN-D4 against ωB97M-V": {"on_each_member's_sign": {"agree": 2, "disagree": 0, "too_close_to_tell": 1}, "on_each_pair's_order": {"agree": 3, "disagree": 0}, "mean_difference": 0.0367, "mean_absolute_difference_as_percent_of_the_mean_size": 3.8, "mean_absolute_difference_in_changes_between_members_as_percent_of_their_mean_size": 3.4}, "B2GP-PLYP-D3(BJ) against ωB97M-V": {"on_each_member's_sign": {"agree": 2, "disagree": 0, "too_close_to_tell": 1}, "on_each_pair's_order": {"agree": 3, "disagree": 0}, "mean_difference": 0.09, "mean_absolute_difference_as_percent_of_the_mean_size": 4.9, "mean_absolute_difference_in_changes_between_members_as_percent_of_their_mean_size": 2.5}, "CCSD(T) against ωB97M-V": {"on_each_member's_sign": {"agree": 2, "disagree": 0, "too_close_to_tell": 1}, "on_each_pair's_order": {"agree": 3, "disagree": 0}, "mean_difference": 0.0, "mean_absolute_difference_as_percent_of_the_mean_size": 1.1, "mean_absolute_difference_in_changes_between_members_as_percent_of_their_mean_size": 1.1}}}]}